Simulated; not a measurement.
{"material": "Hf0.5Zr0.5O2 with Al on 6.25% of the cation sites, Ge on 3.12% of the cation sites and compensating vacancies on 1.56% of the O sites, stress-free", "series": ["Hf0.5Zr0.5O2 with 2 Al on cation sites, 1 X on cation sites and 1 anion vacancy, in a cell of 32 formula units, stress-free: the element X changes", "Fluorite oxides with 2 Al on cation sites, 1 Ge on cation sites and 1 anion vacancy, in a cell of 32 formula units, stress-free: the host changes", "Hf0.5Zr0.5O2 with 2 X on cation sites, 1 Ge on cation sites and 1 anion vacancy, in a cell of 32 formula units, stress-free: the element X changes", "Hf0.5Zr0.5O2 with 2n Al on cation sites, n Ge on cation sites and n anion vacancies, in a cell of 32 formula units, stress-free: the number n changes"], "method": "Plane-wave PAW DFT in our DFT code, with static nuclei, in a neutral periodic cell of 32 formula units, Zr15Hf14Al2GeO63. Structures were searched with the learned potential PET-MAD, which also proposed the steps, and relaxed on r²SCAN+rVV10's forces at the k-point (¼, ¼, ¼). Values in r²SCAN, PBEsol and LDA are each relaxed again in that functional, on its own lattice, and HSE06's are single points on the r²SCAN+rVV10 structures. Energies, gaps and charges are taken on four k-points that include Γ, after a search for lower electronic states, which also tries spin in the main method, and in the others if the gap is narrow. A gap is between the last filled and the first empty level there, a defect's included. The smooth cutoff is centred at 570 eV, or 510 eV in HSE06. The cell's edges are free and its angles held. The polar phase's long axis is a, its polar and spacer layers alternate along b, and its polar axis is c. Space groups are those of the pure oxides. The starting state was tested for a plateau by relaxing its atoms further, towards 0.001 eV/Å, and then its cell if they moved, and any fall of over 0.5 meV per formula unit was kept. The reversed states and any minimum on a route weren't tested so. The cations are in one fixed quasi-random arrangement. Coordinations are Hoppe's effective ones, with their weighted bond lengths. The dopants' and vacancies' sites aren't searched again in the reversed state, so it can differ in energy. Uniform reversal is a climbing elastic band on which the rows of anions along c are held in step, as is the ions' net shift along a and b. The atoms are otherwise free. A barrier is its top over the starting state. That top wasn't tested for a second unstable direction, so a lower way may lie beside it. The polarisation is half the charge that a reversal moves along c, by Berry phases. Those phases, and the images' and the reversed state's energies, are at (¼, ¼, ¼). The steepest slope is the field along c at which the band's own path would run downhill throughout. Nothing is relaxed in a field, so it only estimates the intrinsic coercive field. Real films switch by nuclei and moving walls, at lower fields. The free path holds no atoms, and its barrier depends on the cell's size. It was searched with PET-MAD, on which its way between the saddles rests. The other methods have only the saddle that is highest in the main one.", "known_errors": ["The checks against measurements give mean differences, for r²SCAN+rVV10 unless another method is named. Our marks were set beforehand. A value's is in brackets, and changes between compositions or stresses have to be within 50% of their size, with 80% going the right way.", "The polarisation by the tetragonal route, against spontaneous ones inferred from Y-doped HfO2 films: 12% off on 3 values (mark 20%). This met our marks.", "That polarisation, against √3 times the remanent one of (111) HfO2 films with Ce, Y or Zr: 2.1 times as large on 5 values (mark 20%); the changes are 46% off; 2 of 2 go the right way. This missed our marks. A remanent value counts only the part of a film that is polar and switches.", "The steepest slope of a uniform reversal's energy against its polarisation, on the route where it's least, against the coercive fields along c of (111) HfO2 films with Ce, Y or Zr: 7.7 times as large on 5 values (mark 50%). This missed our marks. Films switch by nuclei and moving walls.", "Barriers have no measured values. Other dopants weren't checked, nor the effects of vacancies or strain.", "VASP's r²SCAN+rVV10 differs by 4% on 22 barriers (of 74 meV per formula unit on average).", "In undoped crystals, on 24 barriers (of 106 meV per formula unit on average), the differences from the RPA are 5% for r²SCAN+rVV10, 7% for r²SCAN, 5% for PBEsol, 9% for LDA and 12% for HSE06.", "The free path is searched twice, the second time harder, and the lower sound one is kept. ", "Our DFT code warns that the Berry phases' mesh is coarse, but 2×2×4 k-points changed 15 polarisations by 0.3% at most.", "Another quasi-random arrangement of the dopants changed 48 uniform barriers by 11% on average, and 37 meV per formula unit at most."], "starting_state": {"r²SCAN+rVV10": {"a_b_c_A": [5.249, 5.0, 5.049], "volume_per_cation_site_A3": 33.13, "by_element": {"Al": {"coordination": 5.0, "bond_A": 1.897, "bader_charge_e": 2.59}, "Hf": {"coordination": 6.5, "bond_A": 2.121, "bader_charge_e": 2.73}, "Zr": {"coordination": 6.4, "bond_A": 2.133, "bader_charge_e": 2.69}, "Ge": {"coordination": 5.7, "bond_A": 1.899, "bader_charge_e": 2.56}, "O": {"coordination": 3.2, "bond_A": 2.1, "bader_charge_e": -1.37}}, "mean_anion_shifts_from_fluorite_A": {"tetragonal_along_a": 0.365, "polar_along_c": 0.211, "antipolar_along_c": 0.24}}, "gap_eV": {"r²SCAN+rVV10": 4.07, "HSE06": 5.2}}, "uniform_reversal": {"by the tetragonal structure": {"motion": "The threefold oxygens go back through their fluorite sites, and the same layers end polar.", "barrier_meV_per_formula_unit": {"r²SCAN+rVV10": 54.1, "r²SCAN": 51.9, "PBEsol": 52.3, "HSE06": 50.5}, "polarisation_uC_per_cm2": {"r²SCAN+rVV10": 38.3, "PBEsol": 40.7, "LDA": 43.0}, "steepest_slope_as_a_field_there_and_back_MV_per_cm": {"r²SCAN+rVV10": [12.7, 6.0], "r²SCAN": [12.8, 6.2], "PBEsol": [11.3, 6.0], "LDA": [12.4, 6.0]}, "reversed_state's_energy_meV_per_formula_unit": {"r²SCAN+rVV10": 50.0, "r²SCAN": 47.2, "PBEsol": 44.3, "LDA": 49.3}, "r²SCAN+rVV10": {"tetragonal_minimum": "a distorted one, in which only 63% of the Hf and Zr that could have eight bonds keep them", "anions'_mean_travel_against_the_cations_A": 0.412, "effective_charge_of_an_anion_over_that_travel_e": -1.95, "images": {"charge_switched_uC_per_cm2": [0.0, 6.1, 12.1, 19.1, 24.8, 31.1, 36.9, 42.7, 50.7, 59.0, 67.5, 71.8, 76.5], "energy_meV_per_formula_unit": [0.0, 4.3, 12.1, 15.9, 13.6, 6.5, 1.8, 8.1, 26.6, 46.2, 54.4, 52.7, 50.0], "largest_force_left_eV_per_A": 0.04}}, "top": {"r²SCAN+rVV10": {"a_b_c_A": [5.251, 5.03, 5.043], "volume_per_cation_site_A3": 33.3, "by_element": {"Al": {"coordination": 4.7, "bond_A": 1.905, "bader_charge_e": 2.59}, "Hf": {"coordination": 6.3, "bond_A": 2.116, "bader_charge_e": 2.73}, "Zr": {"coordination": 6.0, "bond_A": 2.116, "bader_charge_e": 2.68}, "Ge": {"coordination": 4.7, "bond_A": 1.863, "bader_charge_e": 2.52}, "O": {"coordination": 3.0, "bond_A": 2.09, "bader_charge_e": -1.37}}, "mean_anion_shifts_from_fluorite_A": {"tetragonal_along_a": 0.352, "polar_along_c": -0.148, "antipolar_along_c": -0.161}}, "gap_eV": {"r²SCAN+rVV10": 3.91, "HSE06": 5.03}}}, "with the layers changing roles": {"motion": "The spacer layers turn polar as the polar ones turn into spacers. Halfway is the Pbcn structure, or the tetragonal one where the antipolar shift vanishes.", "barrier_meV_per_formula_unit": {"r²SCAN+rVV10": 28.6, "r²SCAN": 27.3, "PBEsol": 30.6, "LDA": 29.5, "HSE06": 28.2}, "polarisation_uC_per_cm2": {"r²SCAN+rVV10": 36.1, "r²SCAN": 33.8, "PBEsol": 38.5, "LDA": 40.5}, "steepest_slope_as_a_field_there_and_back_MV_per_cm": {"r²SCAN+rVV10": [6.5, 4.2], "r²SCAN": [6.8, 4.9], "PBEsol": [6.6, 4.9], "LDA": [6.3, 3.5]}, "reversed_state's_energy_meV_per_formula_unit": {"r²SCAN+rVV10": 19.8, "r²SCAN": 17.1, "PBEsol": 19.8, "LDA": 23.5}, "antipolar_shift_near_halfway_A": {"r²SCAN+rVV10": 0.07, "r²SCAN": 0.07, "PBEsol": 0.06, "LDA": 0.05}, "r²SCAN+rVV10": {"anions'_mean_travel_against_the_cations_A": 0.387, "effective_charge_of_an_anion_over_that_travel_e": -1.96, "images": {"charge_switched_uC_per_cm2": [0.0, 3.9, 7.7, 11.5, 15.4, 19.5, 23.8, 29.2, 33.6, 42.3, 47.9, 53.4, 57.4, 61.9, 65.5, 68.8, 72.2], "energy_meV_per_formula_unit": [0.0, 1.8, 5.8, 10.9, 15.6, 19.4, 21.5, 22.3, 20.1, 23.4, 26.5, 28.4, 28.6, 26.9, 24.1, 21.2, 19.8], "largest_force_left_eV_per_A": 0.08}}, "top": {"r²SCAN+rVV10": {"a_b_c_A": [5.231, 5.022, 5.048], "volume_per_cation_site_A3": 33.16, "by_element": {"Al": {"coordination": 4.6, "bond_A": 1.869, "bader_charge_e": 2.59}, "Hf": {"coordination": 6.1, "bond_A": 2.109, "bader_charge_e": 2.73}, "Zr": {"coordination": 6.3, "bond_A": 2.13, "bader_charge_e": 2.69}, "Ge": {"coordination": 5.3, "bond_A": 1.886, "bader_charge_e": 2.55}, "O": {"coordination": 3.0, "bond_A": 2.089, "bader_charge_e": -1.37}}, "mean_anion_shifts_from_fluorite_A": {"tetragonal_along_a": 0.333, "polar_along_c": -0.091, "antipolar_along_c": 0.118}}, "gap_eV": {"r²SCAN+rVV10": 4.03, "HSE06": 5.15}}}, "across the cation planes": {"motion": "The threefold oxygens go on through a plane of cations, by the Pbcm structure. That moves charge the opposite way to the other two routes.", "barrier_meV_per_formula_unit": {"r²SCAN+rVV10": 163.1, "r²SCAN": 176.8, "PBEsol": 157.2, "LDA": 152.6, "HSE06": 193.1}, "polarisation_uC_per_cm2": {"r²SCAN+rVV10": 79.3, "r²SCAN": 80.8, "PBEsol": 77.2, "LDA": 76.9}, "steepest_slope_as_a_field_there_and_back_MV_per_cm": {"r²SCAN+rVV10": [18.4, 16.3], "r²SCAN": [18.4, 16.7], "PBEsol": [18.2, 16.0], "LDA": [19.0, 17.0]}, "reversed_state's_energy_meV_per_formula_unit": {"r²SCAN+rVV10": 14.0, "r²SCAN": 12.1, "PBEsol": 13.0, "LDA": 15.2}, "r²SCAN+rVV10": {"anions'_mean_travel_against_the_cations_A": 0.825, "effective_charge_of_an_anion_over_that_travel_e": -2.02, "images": {"charge_switched_uC_per_cm2": [0.0, 7.3, 14.9, 25.4, 39.8, 58.7, 79.8, 97.5, 113.6, 127.4, 140.5, 151.2, 158.6], "energy_meV_per_formula_unit": [0.0, 6.2, 25.9, 64.8, 108.6, 147.3, 163.1, 151.2, 124.5, 91.3, 47.7, 20.1, 14.0], "largest_force_left_eV_per_A": 0.05}}, "top": {"r²SCAN+rVV10": {"a_b_c_A": [5.23, 4.938, 5.002], "volume_per_cation_site_A3": 32.29, "by_element": {"Al": {"coordination": 4.8, "bond_A": 1.902, "bader_charge_e": 2.59}, "Hf": {"coordination": 6.3, "bond_A": 2.119, "bader_charge_e": 2.72}, "Zr": {"coordination": 6.2, "bond_A": 2.127, "bader_charge_e": 2.67}, "Ge": {"coordination": 4.8, "bond_A": 1.894, "bader_charge_e": 2.48}, "O": {"coordination": 3.0, "bond_A": 2.085, "bader_charge_e": -1.36}}, "mean_anion_shifts_from_fluorite_A": {"tetragonal_along_a": 0.357, "polar_along_c": 0.618, "antipolar_along_c": 0.626}}, "gap_eV": {"r²SCAN+rVV10": 3.69, "HSE06": 4.85}}}}, "easiest_uniform_route": {"r²SCAN+rVV10": "with the layers changing roles", "r²SCAN": "with the layers changing roles", "PBEsol": "with the layers changing roles", "LDA": "with the layers changing roles", "HSE06": "with the layers changing roles"}, "lowest_free_path_found": {"search": "PET-MAD relaxed 14 paths, towards 3 reversed states. The one that was kept, by its r²SCAN+rVV10 top, began as the route with the layers changing roles, taken as a moving front. It has 2 high summits in PET-MAD, of which r²SCAN+rVV10 refined 1.", "barrier_meV_per_formula_unit": {"r²SCAN+rVV10": 21.0, "r²SCAN": 18.5, "PBEsol": 22.3, "LDA": 24.0, "HSE06": 18.6}, "r²SCAN+rVV10": {"barrier_eV_per_cell": 0.67, "barrier_over_the_lowest_uniform_one": 0.73, "rows_of_oxygen_at_the_top": {"under a fifth of the way": 1, "on their way": 6, "over four fifths of the way": 9}}, "top": {"r²SCAN+rVV10": {"a_b_c_A": [5.254, 5.011, 5.059], "volume_per_cation_site_A3": 33.29, "by_element": {"Al": {"coordination": 4.7, "bond_A": 1.868, "bader_charge_e": 2.59}, "Hf": {"coordination": 6.1, "bond_A": 2.106, "bader_charge_e": 2.73}, "Zr": {"coordination": 6.3, "bond_A": 2.13, "bader_charge_e": 2.69}, "Ge": {"coordination": 5.4, "bond_A": 1.883, "bader_charge_e": 2.56}, "O": {"coordination": 3.0, "bond_A": 2.088, "bader_charge_e": -1.37}}, "mean_anion_shifts_from_fluorite_A": {"tetragonal_along_a": 0.355, "polar_along_c": -0.116, "antipolar_along_c": 0.161}}, "gap_eV": {"r²SCAN+rVV10": 4.03, "HSE06": 5.15}}}, "changes": {"from": "Hf0.5Zr0.5O2, stress-free", "the barrier to uniform reversal by the tetragonal structure, in meV per formula unit": {"r²SCAN+rVV10": -8.1, "r²SCAN": -9.2, "PBEsol": -6.9, "HSE06": -8.9, "methods_agree_on_the_sign": "yes"}, "the barrier to uniform reversal with the layers changing roles, in meV per formula unit": "Not compared, as the two cases' bands pass by different structures halfway.", "the barrier to uniform reversal across the cation planes, in meV per formula unit": {"r²SCAN+rVV10": 14.9, "r²SCAN": 15.0, "PBEsol": 4.8, "LDA": 4.3, "HSE06": 11.6, "methods_agree_on_the_sign": "yes"}, "the barrier on the lowest free path found, in meV per formula unit": {"methods_agree_on_the_sign": "yes", "note": "The two paths lead to different reversed states, by different routes, which the methods can rank differently."}, "the polarisation that reverses by the tetragonal structure, in μC/cm²": {"r²SCAN+rVV10": -15.5, "r²SCAN": -16.2, "PBEsol": -13.8, "LDA": -13.7, "methods_agree_on_the_sign": "yes"}, "the polarisation that reverses across the cation planes, in μC/cm²": {"r²SCAN+rVV10": 12.0, "r²SCAN": 12.3, "PBEsol": 10.2, "LDA": 10.2, "methods_agree_on_the_sign": "yes"}}, "r²SCAN+rVV10_structure_at_the_top_with_the_layers_changing_roles": {"cell_A": [[10.463, 0.0, 0.0], [0.0, 10.045, 0.0], [0.0, 0.0, 10.095]], "fractional_positions": {"Al": "0.9963 0.9949 0.0094; 0.5278 0.5022 0.5249", "Hf": "0.0134 0.9943 0.5272; 0.9998 0.2380 0.7738; 0.0060 0.4963 0.5150; 0.9928 0.7624 0.2586; 0.2596 0.2668 0.5227; 0.2628 0.7375 0.5054; 0.4956 0.2712 0.2950; 0.4887 0.2635 0.7814; 0.5132 0.5007 0.0285; 0.4975 0.7443 0.2711; 0.7338 0.9953 0.7715; 0.7588 0.2452 0.0162; 0.7628 0.2464 0.5182; 0.7532 0.7563 0.0192", "Zr": "0.9966 0.2368 0.2561; 0.0035 0.4974 0.0168; 0.9779 0.7509 0.7645; 0.2493 0.0104 0.2755; 0.2615 0.0148 0.7587; 0.2620 0.2701 0.0419; 0.2367 0.4991 0.7682; 0.2610 0.7516 0.0220; 0.4958 0.0060 0.0243; 0.5043 0.9977 0.5184; 0.4864 0.7445 0.7608; 0.7405 0.9962 0.2676; 0.7497 0.4927 0.2706; 0.7371 0.4905 0.7660; 0.7549 0.7521 0.5168", "Ge": "0.2214 0.5102 0.2694", "O": "0.1595 0.1364 0.1484; 0.0953 0.1209 0.3894; 0.1578 0.1280 0.6339; 0.0871 0.0793 0.8798; 0.1021 0.3826 0.1527; 0.1690 0.3910 0.3962; 0.0952 0.3718 0.6444; 0.1440 0.3658 0.8984; 0.1669 0.6149 0.1323; 0.0858 0.6157 0.3665; 0.1552 0.6168 0.6207; 0.0920 0.6384 0.8858; 0.0926 0.8728 0.1008; 0.1489 0.8687 0.3882; 0.1047 0.8795 0.6710; 0.4120 0.1526 0.1427; 0.3485 0.1353 0.3954; 0.4078 0.1207 0.6497; 0.3390 0.1428 0.8967; 0.3462 0.4071 0.1774; 0.4205 0.3790 0.4412; 0.3373 0.3588 0.6773; 0.3954 0.3884 0.9147; 0.4178 0.6577 0.1061; 0.3289 0.6299 0.3493; 0.4120 0.6185 0.6103; 0.3328 0.6435 0.8649; 0.3439 0.8976 0.1373; 0.3992 0.8738 0.3883; 0.3499 0.8718 0.6324; 0.3797 0.8847 0.8865; 0.6622 0.1063 0.1169; 0.5918 0.1139 0.3752; 0.6614 0.1112 0.6222; 0.5853 0.1097 0.8726; 0.6014 0.3676 0.1522; 0.6594 0.3652 0.3971; 0.5902 0.3769 0.6495; 0.6442 0.3639 0.9000; 0.6629 0.6120 0.1239; 0.5829 0.6000 0.3754; 0.6579 0.6103 0.6173; 0.5815 0.6044 0.8680; 0.5950 0.8676 0.1412; 0.6450 0.8640 0.3897; 0.6006 0.8674 0.6417; 0.6392 0.8625 0.8912; 0.9158 0.1187 0.1098; 0.8417 0.1390 0.3658; 0.9149 0.1365 0.6202; 0.8350 0.1427 0.8613; 0.8540 0.3701 0.1409; 0.9093 0.3796 0.3877; 0.8488 0.3804 0.6394; 0.8991 0.3800 0.8900; 0.9110 0.6333 0.1226; 0.8393 0.6430 0.3677; 0.9063 0.6359 0.6193; 0.8326 0.6381 0.8711; 0.8442 0.8681 0.1540; 0.9032 0.8862 0.3959; 0.8506 0.8821 0.6451; 0.8983 0.8867 0.9028"}}, "run_times": ["tighter r²SCAN+rVV10 relaxations of the phases in our DFT code, 12 runs (95 atoms): 95 to 238 s each on 8 vCPUs (Intel Xeon).", "one route's r²SCAN+rVV10 relaxations and elastic bands in our DFT code, with starts and steps from PET-MAD, 4 runs (95 atoms): 980 to 4,193 s each on 8 vCPUs (Intel Xeon).", "a search for paths with PET-MAD, and its r²SCAN+rVV10 saddles in our DFT code, 2 runs (95 atoms): 872 to 2,110 s each on 16 vCPUs (Intel Xeon).", "r²SCAN+rVV10 single points in our DFT code, with a search for lower electronic states and Bader charges (95 atoms): 2,630 s on 8 vCPUs (Intel Xeon).", "the phases, bands and saddle relaxed again in r²SCAN, in our DFT code, with steps from PET-MAD (95 atoms): 2,578 s on 8 vCPUs (Intel Xeon).", "tighter r²SCAN relaxations of the phases in our DFT code (95 atoms): 1,087 s on 8 vCPUs (Intel Xeon).", "r²SCAN single points in our DFT code, with a search for lower electronic states (95 atoms): 1,581 s on 8 vCPUs (Intel Xeon).", "the phases, bands and saddle relaxed again in PBEsol, in our DFT code, with steps from PET-MAD (95 atoms): 1,773 s on 8 vCPUs (AMD EPYC).", "tighter PBEsol relaxations of the phases in our DFT code (95 atoms): 692 s on 8 vCPUs (Intel Xeon).", "PBEsol single points in our DFT code, with a search for lower electronic states (95 atoms): 641 s on 8 vCPUs (Intel Xeon).", "the phases, bands and saddle relaxed again in LDA, in our DFT code, with steps from PET-MAD (95 atoms): 2,816 s on 8 vCPUs (Intel Xeon).", "tighter LDA relaxations of the phases in our DFT code (95 atoms): 243 s on 8 vCPUs (Intel Xeon).", "LDA single points in our DFT code, with a search for lower electronic states (95 atoms): 199 s on 8 vCPUs (Intel Xeon).", "HSE06 single points in our DFT code, with a search for lower electronic states, 3 runs (95 atoms): 13 to 65 s each on one H100.", "r²SCAN+rVV10 single points in our DFT code, with a search for lower electronic states and Berry phases (95 atoms): 5,777 s on 8 vCPUs (Intel Xeon).", "r²SCAN single points in our DFT code, with a search for lower electronic states and Berry phases (95 atoms): 3,880 s on 8 vCPUs (Intel Xeon).", "PBEsol single points in our DFT code, with a search for lower electronic states and Berry phases (95 atoms): 2,817 s on 8 vCPUs (Intel Xeon).", "LDA single points in our DFT code, with a search for lower electronic states and Berry phases (95 atoms): 839 s on 8 vCPUs (Intel Xeon).", "r²SCAN+rVV10 single points in our DFT code, with a search for lower electronic states, 2 runs (95 atoms): 227 to 591 s each on 8 vCPUs (Intel Xeon)."]}